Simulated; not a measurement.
{"formula": "LiMn2GeO6", "space_group": "P1", "property": "magnetic ground state among collinear orders", "method": {"name": "r²SCAN+U (U = 1.7 eV on Mn)", "program": "dft", "known_error": "On oxides and halides with a U in our tests, it told rightly whether a magnet has a net moment or is an antiferromagnet in 158 of 184, missed measured ordered moments by 0.3 μB on average, and gave an order to 10 of 11 that really have none. Its competing phases and elements may have used any of our builds. Put on one zero, their energies agreed within 0.13 meV per atom in nine of ten, but about one magnetic run in fifty ended in another state."}, "notes": ["The moments are spins alone, and a site's is that within a sphere whose radius is about 0.4 of its atom's shortest bond.", "A label such as Mn1 counts that element's sites, in the structure's order.", "In our tests on oxides, the gap in r²SCAN with a U missed measured ones by 0.5 eV on average, and was about as often too wide as too narrow."], "caution": "Some of these results are doubtful; see the notes after them.", "values": {"magnetic_order": "antiferromagnetic", "kind_of_order_is_decided_in_this_method": false, "net_moment_μB_per_formula_unit": 0.0, "site_moments_μB": {"Mn1": [2.57, -2.57], "Mn2": [3.35, -3.35], "O1": [0.06, -0.06], "O3": [0.03, -0.03], "O5": [0.03, -0.03], "O6": [0.05, -0.05]}, "list_of_orders": [{"order": "parallel spins", "energy_meV_per_magnetic_atom": 0}, {"order": "the ground state's order (spins opposed in none of the Mn1–Mn2 pairs at 3.50 Å, none at 3.52 Å, none at 3.61 Å, none at 3.65 Å, all at 3.69 Å and all at 3.88 Å)", "energy_meV_per_magnetic_atom": 3.1}, {"order": "spins opposed in all of the Mn1–Mn2 pairs at 3.50 Å, none at 3.52 Å, none at 3.61 Å, all at 3.65 Å, all at 3.69 Å and none at 3.88 Å", "energy_meV_per_magnetic_atom": 4.3}, {"order": "spins opposed in all of the Mn1–Mn2 pairs at 3.50 Å, all at 3.52 Å, none at 3.61 Å, none at 3.65 Å, all at 3.69 Å and none at 3.88 Å", "energy_meV_per_magnetic_atom": 7.9}, {"order": "spins opposed in none of the Mn1–Mn2 pairs at 3.50 Å, all at 3.52 Å, none at 3.61 Å, all at 3.65 Å, all at 3.69 Å and all at 3.88 Å", "energy_meV_per_magnetic_atom": 13.8}]}, "structure": {"cell": {"a": 4.851, "b": 4.913, "c": 5.235, "alpha": 64.25, "beta": 89.47, "gamma": 61.11}, "sites": [["Li", "1a", 0, 0, 0], ["Mn", "1a", 0.219, 0.561, 0.6329], ["Mn", "1a", 0.7332, 0.5352, 0.1596], ["Ge", "1a", 0.5272, 0.9435, 0.5638], ["O", "1a", 0.1624, 0.0188, 0.3727], ["O", "1a", 0.3168, 0.0987, 0.8218], ["O", "1a", 0.4607, 0.4002, 0.3761], ["O", "1a", 0.59, 0.481, 0.8437], ["O", "1a", 0.8184, 0.742, 0.3696], ["O", "1a", 0.9279, 0.7344, 0.8452]], "relaxed_in": "r²SCAN+U (U = 1.7 eV on Mn)", "starting_structure": "a calculated one from the Alexandria database"}, "ground_state": {"method": "r²SCAN+U", "program": "dft", "energy_above_hull_meV_per_atom": 43}, "notes_on_the_results": {"notes": ["The lowest orders lie so close that the rougher and the final runs rank them differently, so the kind of order isn't decided.", "By their coarse meshes of k-points, the list's energies can be several meV off.", "Spins are parallel out to 3.66 Å, and opposed in all of the Mn1–Mn2 pairs at 3.68 Å and in all at 3.89 Å. The spins form alternating (010) layers, 3.7 Å apart. The pairs that O bridges at over 140° are Mn–O–Mn at 3.66 Å (142°), all parallel; and Mn–O–Mn at 3.89 Å (140°), all opposed.", "This is the lowest state found from 21 collinear starts. The list's distances and energies, per Mn, are from rougher runs with fewer k-points, on the structure relaxed from parallel spins. With the two compared states relaxed and with the full k-points, this state lies 1.0 meV per Mn below parallel spins. The list leaves out further states, from +11.3 up.", "The electrons with a U may settle in several states, and this is the lowest that a search found in this cell."]}}